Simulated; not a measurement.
{"series": "La in the voids of amorphous compounds that are half Ta", "what_changes": "the other half", "about": "These values are gathered from the members' own records, and the series may have further members that aren't given here. A pair of members is compared in the methods that have both. The methods disagree on it if two put it in opposite orders, each by more than any stated margin, and it's otherwise too close to tell if one is within that margin. Signs are counted likewise. A percentage is null where the mean size is within the margin. Agreement between methods doesn't show that they're right.", "quantities": [{"quantity": "the mean solution energy of an extra atom that was put into a void, against its element, in eV", "methods_and_checks": ["Plane-wave PAW DFT, on paths that a learned potential proposed, in cells of 100 to 120 atoms that learned potentials quenched. The other methods are single points on them, and PBEsol's and RPBE's are scaled to their own volumes. This missed its check. It rests on three loose measurements of Cu's activation energy, with a mark of 25% on average. The last probably includes the energy of solution, and our mean top over the element is 58% under it. We found no value that we could use for amorphous Ta–N, Ta–Si–N, Ti–Si–N, W–N or a carbide. In 32 scored cases in metallic glasses the same barrier was on average 53% off, and too low in all. So these single hops' barriers and rates shouldn't be taken for those of long-range diffusion. No solution energy was checked. Sites differ, so in nitrides and carbides a case's mean solution energy has a standard error of about 0.24 eV (34% of its typical size), and its mean barrier one of 0.23 eV (18%). In other hosts those are 0.16 eV (26%) and 0.18 eV (16%)."], "members": [{"member": "amorphous TaC", "note": "In 1 of 6 places it took a host atom's site. Its record has doubts on 4 of 6 places.", "PBEsol": -0.71, "RPBE": -0.13}, {"member": "amorphous Ta₅₀C₂₅N₂₅", "note": "In 1 of 6 places it took a host atom's site. Its record has doubts on 2 of 6 places.", "PBEsol": 0.15}, {"member": "amorphous TaN", "note": "Its record has doubts on 2 of 6 places.", "r²SCAN": -0.17, "PBEsol": -0.66, "RPBE": -0.02}, {"member": "amorphous Ta₅₀N₃₂O₁₈", "note": "Its record has doubts on 4 of 6 places.", "r²SCAN": -2.35, "PBEsol": -2.6, "RPBE": -1.74}]}, {"quantity": "the mean barrier of the lowest single hop that was found from where it came to rest, in eV", "methods_and_checks": ["Plane-wave PAW DFT, on paths that a learned potential proposed, in cells of 100 to 120 atoms that learned potentials quenched. The other methods are single points on them, and PBEsol's and RPBE's are scaled to their own volumes. This missed its check. It rests on three loose measurements of Cu's activation energy, with a mark of 25% on average. The last probably includes the energy of solution, and our mean top over the element is 58% under it. We found no value that we could use for amorphous Ta–N, Ta–Si–N, Ti–Si–N, W–N or a carbide. In 32 scored cases in metallic glasses the same barrier was on average 53% off, and too low in all. So these single hops' barriers and rates shouldn't be taken for those of long-range diffusion. No solution energy was checked. Sites differ, so in nitrides and carbides a case's mean solution energy has a standard error of about 0.24 eV (34% of its typical size), and its mean barrier one of 0.23 eV (18%). In other hosts those are 0.16 eV (26%) and 0.18 eV (16%)."]}, {"quantity": "the mean energy at that hop's top, against the guest's element, in eV", "methods_and_checks": ["Plane-wave PAW DFT, on paths that a learned potential proposed, in cells of 100 to 120 atoms that learned potentials quenched. The other methods are single points on them, and PBEsol's and RPBE's are scaled to their own volumes. This missed its check. It rests on three loose measurements of Cu's activation energy, with a mark of 25% on average. The last probably includes the energy of solution, and our mean top over the element is 58% under it. We found no value that we could use for amorphous Ta–N, Ta–Si–N, Ti–Si–N, W–N or a carbide. In 32 scored cases in metallic glasses the same barrier was on average 53% off, and too low in all. So these single hops' barriers and rates shouldn't be taken for those of long-range diffusion. No solution energy was checked. Sites differ, so in nitrides and carbides a case's mean solution energy has a standard error of about 0.24 eV (34% of its typical size), and its mean barrier one of 0.23 eV (18%). In other hosts those are 0.16 eV (26%) and 0.18 eV (16%)."]}]}